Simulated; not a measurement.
{"formula": "RbNa2CrF6", "space_group": "P2_1/c", "property": "relaxed structure and formation energy", "method": {"name": "r²SCAN+U (U = 1 eV on Cr)", "program": "dft", "known_error": "On oxides and halides with a U in our tests, it missed measured formation enthalpies by 0.03 eV per atom and volumes by 1% on average. Its competing phases and elements may have used any of our builds. Put on one zero, their energies agreed within 0.13 meV per atom in nine of ten, but about one magnetic run in fifty ended in another state."}, "notes": ["A learned potential took the relaxation's first steps, and DFT finished it. No distortion of lower symmetry was looked for, except any that an order of spins or orbitals brings, so the crystal may be unstable against one.", "The hull is built from a list of measured and predicted phases of these elements, in the same method. Most of those were relaxed by a learned potential and then loosely by DFT, which in a few left the potential's cell as it was.", "The energies of the metals with a U, and of O₂, F₂ and Cl₂, each have a shift that is fitted to measured formation enthalpies.", "In our tests on fluorides of Cr and Co, the method favoured the metal's higher valence by about 0.2 eV per metal atom, which bears on the energy above the hull.", "A label such as F1 counts that element's sites, in the structure's order.", "The formation energy is relative to bcc Rb, bcc Na, Cr's fitted energy and F₂'s fitted energy.", "In our tests on five chlorides and bromides, the gap in r²SCAN with a U was up to 1.5 eV too narrow. We have tested no fluoride, whose gap may be several eV too narrow.", "r²SCAN+U can choose the wrong magnetic order, or give one to a crystal that really has none."], "caution": "Some of these results are doubtful; see the notes after them.", "structure": {"cell": {"a": 5.859, "b": 5.91, "c": 10.191, "beta": 124.26}, "sites": [["Rb", "2a", 0, 0, 0], ["Na", "4e", 0.288, 0.0794, 0.7797], ["Cr", "2d", 0.5, 0, 0.5], ["F", "4e", 0.1373, 0.0499, 0.3094], ["F", "4e", 0.3561, 0.6258, 0.1132], ["F", "4e", 0.4707, 0.2013, 0.0585]], "relaxed_in": "r²SCAN+U (U = 1 eV on Cr)", "before_relaxation": {"source": "a calculated one from the Alexandria database", "space_group": "P2_1/c", "cell": {"a": 5.979, "b": 6.011, "c": 10.413, "beta": 124.21}, "sites": [["Rb", "2a", 0, 0, 0], ["Na", "4e", 0.2821, 0.0713, 0.7767], ["Cr", "2d", 0.5, 0, 0.5], ["F", "4e", 0.1423, 0.0522, 0.3062], ["F", "4e", 0.346, 0.6286, 0.1066], ["F", "4e", 0.4655, 0.2024, 0.0592]]}}, "values": {"formation_energy_eV_per_atom": -3.046, "energy_above_hull_meV_per_atom": 72, "band_gap_eV": 4.22, "gap_is_direct": false, "least_direct_gap_eV": 4.24, "density_g_per_cm3": 3.39, "volume_Å3_per_atom": 14.58, "magnetic_order": "ferromagnetic", "kind_of_order_is_decided_in_this_method": false, "net_moment_μB_per_formula_unit": 3.0, "dimensions_of_bonding": 3, "is_polar": false, "nearest_neighbours_Å": {"Cr–F": 1.9, "Na–F": 2.2, "Rb–F": 2.74}, "neighbours": {"Rb": "6 F (2 at 2.74 and 4 at 2.80 Å) [RbF₆ octahedron, angles 80 to 100°; 6 more F at 3.64 to 3.68 Å]", "Na": "6 F at 2.20 to 2.51 Å", "Cr": "6 F (2 at 1.90, 2 at 1.92 and 2 at 1.93 Å) [CrF₆ octahedron, angles 86 to 94°]", "F1": "1 Cr at 1.93 Å, 2 Na at 2.25 and 2.44 Å and 1 Rb at 2.80 Å", "F2": "1 Cr at 1.92 Å, 2 Na at 2.30 and 2.45 Å and 1 Rb at 2.80 Å", "F3": "1 Cr at 1.90 Å, 2 Na at 2.20 and 2.51 Å and 1 Rb at 2.74 Å"}, "shortest_distances_of_other_pairs_Å": {"Na–Cr": 3.1, "Rb–Na": 3.43, "Na–Na": 3.83}, "lowest_mixture_of_other_formulas": [{"formula": "Na3CrF6", "space_group": "P2_1/c", "share_of_atoms": 0.5, "formation_energy_eV_per_atom": -3.083, "structure_is_from": "the Materials Project"}, {"formula": "Rb2NaCrF6", "space_group": "Fm-3m", "share_of_atoms": 0.5, "formation_energy_eV_per_atom": -3.154, "structure_is_from": "the Materials Project"}], "energy_above_that_mixture_meV_per_atom": 72}, "notes_on_the_results": {"notes": ["The lowest orders that were compared lie within 1 meV per magnetic atom of each other, so in this method the crystal would order only below about 10 K, if at all, unless other pairs of spins couple more strongly.", "Through its 6 F, Na shares a face with 1 Cr, an edge with 1 Na, and corners with 4 Na (Na–F–Na 120 to 130°) and 3 Cr. Through its 6 F, Cr shares faces with 2 Na, and corners with 6 Na. That count leaves out Rb.", "Another structure of this formula, one from the Materials Project in space group Fm-3m, lies 213 meV per atom above the crystal.", "The magnetic order is undecided, since the lowest states are too close to rank with confidence.", "Occupations of the d shells' natural orbitals, out of 1 for each spin, with U = 1 eV on Cr: Cr, majority 0.98 × 2, 0.97, 0.24 × 2 and minority 0.20, 0.19, 0.09 × 3.", "The band gap is indirect, from the zone-boundary point k = (0, 0.5, 0.5) to the zone-boundary point k = (0.5, 0.5, −0.5). Both edges of the gap belong to the majority spin. The least direct gap within one spin lies at the zone-boundary point k = (0.5, 0.5, −0.5). Here k is in the reciprocal axes of the conventional cell."]}, "run_times": {"relaxation_and_ground_state": ["The learned potential PET-OMat, first guess at the structure, which DFT may not use (20 atoms): 7 s on 4 vCPUs (Intel Xeon).", "r²SCAN+U single point, 5 runs (20 atoms): from 8 s (32 k-points, spin-polarised, light settings) to 11 s (36 k-points, spin-polarised) on 4 vCPUs (AMD EPYC), summing to 45 s.", "r²SCAN+U single point, 10 runs (spin-polarised): from 5 s (20 atoms, 36 k-points, light settings) to 25 s (40 atoms, 70 k-points) on 16 vCPUs (AMD EPYC), summing to 1.7 min.", "r²SCAN+U relaxation (20 atoms, 36 k-points, spin-polarised, 5 steps): 9 s on 16 vCPUs (AMD EPYC).", "r²SCAN+U single point with band energies, 2 runs (20 atoms, 140 k-points, spin-polarised): 17 s (bands at 98 k-points) and 19 s (bands at 61 k-points) on 16 vCPUs (AMD EPYC).", "Together these used 43 vCPU-minutes."]}}